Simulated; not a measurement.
{"title": "A matched pair for the selective deposition of HfO₂: Hf(NMe₂)₄, with BuPO₃H₂ as the inhibitor, on Ru(0001) and on HfO₂", "precursor": "Hf(NMe₂)₄ [tetrakis(dimethylamido)hafnium]", "inhibitor": "BuPO₃H₂ [butylphosphonic acid]", "co-reactant": "H₂O [water]", "series": ["Selective deposition: Hf(NMe₂)₄ [tetrakis(dimethylamido)hafnium], after BuPO₃H₂ [butylphosphonic acid], on two surfaces. The first is each member in turn, and the second is amorphous HfO₂ with 6.7 OH per nm²", "Selective deposition: each precursor, after BuPO₃H₂ [butylphosphonic acid], on two surfaces. The first is bare Ru(0001), and the second is amorphous HfO₂ with 6.7 OH per nm²", "Selective deposition: Hf(NMe₂)₄ [tetrakis(dimethylamido)hafnium], after each inhibitor, on two surfaces. The first is bare Ru(0001), and the second is amorphous HfO₂ with 6.7 OH per nm²"], "method": "Plane-wave PAW DFT, on periodic slabs. Learned potentials quenched any glass and proposed the poses and paths, and r²SCAN+rVV10 refined the lowest, so it gives the structures, bond lengths and charges. The other functionals' energies are single points on those structures, with hybrids only where the slab has a gap. A lower pose or path may exist, and only a few sorts of first reaction were searched. On a layer those were up to three sorts at what is left of the surface, and one attack on the inhibitor.", "known_errors": "Such calculations failed our test of whether they predict a measured selectivity. A kinetic rule, which we fixed beforehand, turned their energies into a call of growth on one surface, on the other, or with no selectivity. It was right for 22 of 50 published cases (44%), where always saying “no selectivity” is right for 25. Of the 25 selective cases it got 6 and had 3 backwards, and it called 9 of the other 25 selective. Where all the functionals agreed it was right for 19 of 38. On 24 further cases it got 11, as does that same guess. This tests the slabs, the energies and that rule together, and says nothing of any one energy's accuracy. The simpler comparisons of rates that are given here weren't tested themselves, and neither they nor the methods' agreement should be read as a forecast of whether or where a film grows. Each surface is one small, ideal patch, which is taken to stay as it is. A rate is that of the most reactive site that was found, however scarce, so a face with few such sites can seem as reactive as one with many. Steps, grain boundaries, dirt, later reactions, the precursor's decomposition in the gas and the growth of nuclei are left out, so a ratio of first steps' rates isn't a film's selectivity. This method's transition states missed our check against measurements: r²SCAN+rVV10 put 18 of 19, mostly of small molecules on silicon and metals, lower against the gas than experiments do, and was off by 0.38 eV on average (76% of their mean size, or 3.7 decades in a rate at 250 °C), and rev-vdW-DF2 by 0.30 eV (59%). A second check judged r²SCAN+rVV10's mean errors by pass marks that we fixed beforehand. Its measurements are mostly of small molecules, and its desorptions mostly of weakly bound ones, near 200 K. The 55 free-energy barriers to desorption from metals were 22% off, mostly too high, which passes, but is no better than guessing one value for all (rev-vdW-DF2 was 30% off, mostly too low, and misses). Without Au and Ag r²SCAN+rVV10's error is 32%, which would miss. The 31 on bare oxides and graphite were 18% off, which passes (rev-vdW-DF2 was 29% off, and misses). The 20 prefactors of desorption were 1.5 decades off, mostly too high, which only just passes, but is no better than guessing one value for all. The 16 free-energy barriers to a first reaction on metals were 26% off, mostly too low, which misses (rev-vdW-DF2 was 26% off, mostly too low, and misses). The 14 free-energy barriers to a layer's decomposition on metals were 51% off, mostly too high, which misses, and is no better than guessing one value for all (rev-vdW-DF2 was 50% off, and misses). The worst was four times too high, in a perfect layer that left its fragments no free site, and 3 more layers gave no value. The 10 chances that a precursor reacts at a collision were 4.2 decades off, too high in 8, which misses, and is no better than guessing one value for all (rev-vdW-DF2 was 4.0 decades off, too high in 8, and misses). About half of those references are our estimates from the dose that saturates a face, whereas the calculation is for its best site. The 12 chances that H₂ or CH₄ reacts at a collision with a metal were 1.6 decades off, too high in 12, which passes (rev-vdW-DF2 was 1.0 decades off, too high in 10, and passes). The 43 full layers' densities were 27% off, which misses. On metals the outcome was right for 42 of 43 molecules that react on heating, and 18 of 27 that leave whole, which misses. Another 5 of its slowest cases hadn't ended. No rate was checked for a precursor of Mo, Ru or Hf, on a native oxide, or for any precursor on a layer.", "definitions": "Energies are electronic ones, in eV, with no zero-point term. A binding energy, a top and a reaction energy count from the surface and the molecule apart, and are negative where they lie lower. A reaction's top is its highest saddle, or what stands in for one, and its products may lie higher still. Its barrier is that top above the whole molecule's bound state, as it's given. No barrier was searched between that state and the gas or a path's start, so the desorption barrier is taken as the binding's size. A reaction's values are those of the site where its path was followed, and its product may lie lower at another. A table of the fastest reaction's rates takes each method's own fastest at each temperature. But on a layer each reaction's way in from the gas was followed too, and gives the top where it's the harder step. A layer's loss counts from the intact layer, with any co-reactant apart. It's that of one of the better-held molecules, so a weaker one may go sooner, and the last ones later. A method that has no value for it is given r²SCAN+rVV10's in the fates. Those and the uptakes are a freshly dosed layer's, before any co-reactant. A star marks what is bound to the surface, and ·H a molecule or ligand that has taken up a hydrogen.", "rates": {"about": "Rates are by transition-state theory, from each named method's energies on r²SCAN+rVV10's structures, with a value for each temperature. The spread is the range of the methods' logarithms. rev-vdW-DF2 and optB88-vdW are close kin, so their agreement shows little. Gases are ideal, with their translation, rigid rotation, symmetry number and spin. Calculated vibrations are r²SCAN+rVV10's harmonic ones, of the whole molecule and of the surface's light atoms that it engages. A small imaginary one counts as real, and any under 50 cm⁻¹ is raised to that. Estimated vibrations come from a rule of ours, which turns a gas's rigid motions into soft vibrations and is fitted to calculated ones, so their prefactors are only typical ones. On 919 calculated states, most of them outside that fit, it misses the free energy's thermal part by 12% on average (about 13-fold in a rate at 280 °C), and by far more with bulky ligands, so it's shifted to match a like calculated state where there is one. For a bulky precursor that is bonded or reacting on an insulator's layer, that shift instead comes from fits of ours to how tightly its structure is held, made on about 4,000 calculated states. With each face left out in turn, they miss those states' thermal part by 5% on average (about threefold in a rate at 250 °C). They're less sure in the most crowded states, and at a top that is no saddle. On a conductor's layer the same fits are used, and are less sure, since they were made on insulators. They're corrected there by half of their mean miss on the clean face, for that precursor or else for others. Every site is taken to cover 0.2 nm², to match the calculated one, to ignore its neighbours and to trap each molecule that strikes it while it's empty. Desorption follows from that by detailed balance. “At once” marks a constant over kT/h, about 10¹³ s⁻¹, where this theory fails and no spread is given. A reaction's rate is how fast an unreacted site is converted for good, if that were its only reaction. A product can fall back until its by-product leaves, or until a further step uses it up, which is assumed to take a second. Only the time that a site spends unreacted is counted, so a rate can exceed that step's. A reaction with no barrier, whose product lies below the bound molecule, is taken straight from the gas, with no wait as that molecule, so its rate is an upper limit. A layer's group that leaves as a molecule counts as lost only once it's in the gas. An H atom that splits off an arriving molecule on a metal is assumed not to return. The rate includes the wait for a molecule, so it can't exceed the collisions, and methods that all reach that limit may still differ on the barrier. Tunnelling, other conformers and a weakly bound molecule's free gliding are left out, so the spread isn't the whole error. These are single steps on an ideal face, and not rates of growth.", "celsius": [150, 250, 350], "pressures_Pa": {"precursor": 10, "inhibitor": 100, "co-reactant": 100}}, "surfaces": {"Ru(0001)": {"is": "bare Ru(0001)", "work_function_eV": {"r²SCAN+rVV10": 5.15}}, "HfO₂": {"is": "amorphous HfO₂ with 6.7 OH per nm²", "note": "This is one patch of 1.2 nm² of one glass, whose sites differ from each other and from other patches'.", "slab's_band_edges_from_the_vacuum_eV": {"r²SCAN+rVV10": {"highest_filled": -5.69, "lowest_empty": -1.4}, "HSE06-D3(BJ)": {"highest_filled": -6.39, "lowest_empty": -1.07}}}}, "precursor_on_the_clean_surfaces": {"Ru(0001)": {"cell": "1.01 nm², 64 atoms before the gas, 3×3 k-points and 510 eV", "doubts": ["Some of these results are doubtful; see the notes after them."], "whole_molecule": {"held_by": "3 bonds between its Hf and the face's Ru and 3 bonds between its N and the face's Ru", "shortest_distances_Å": {"its Hf to the face's Ru": 2.85, "its N to the face's Ru": 2.22}, "its_most_stretched_bond": "Hf–N, by 5%", "bader_charge_of_the_bound_molecule_e": 0.01, "binding_energy_eV": {"r²SCAN+rVV10": -4.0, "rev-vdW-DF2": -3.24, "optB88-vdW": -3.21, "spread": "0.79 eV (20%)"}, "vibrations": "calculated", "desorption": {"log10_rate_constant_per_second": {"r²SCAN+rVV10": [-23.9, -8.6], "rev-vdW-DF2": [-7.4, -2.5], "optB88-vdW": [-14.5, -7.2, -2.3]}}}, "fastest_reaction_by_r²SCAN+rVV10_at_250_C": {"equation": "Hf(NMe₂)₄ → C₈H₂₃HfN₄* + H*, by C–H scission", "doubts": ["Some of these results are doubtful; see the notes after them."], "sort": "scission of one of its C–H bonds", "lengths_at_its_top_Å": {"C–H, parting": 1.52}, "bader_charge_of_the_gas's_atoms_at_its_end_e": -0.48, "reaction_energy_eV": {"r²SCAN+rVV10": -4.51, "rev-vdW-DF2": -3.7, "optB88-vdW": -3.55, "spread": "0.96 eV (21%)"}, "vibrations": "calculated", "notes_on_the_results": {"doubts": ["On its path the molecule comes near its periodic image, so the values include that contact."]}}, "other_reactions": [{"equation": "Hf(NMe₂)₄ → Hf(NMe₂)₃* + NMe₂*", "doubts": ["Some of these results are doubtful; see the notes after them."], "r²SCAN+rVV10": {"reaction_energy_eV": -3.94}, "notes_on_the_results": {"doubts": ["At 250 °C its product mostly falls back.", "On its path the molecule comes near its periodic image, so the values include that contact."]}}], "notes_on_the_results": {"doubts": ["The bound molecule comes within 2.8 Å of its periodic image, so its energy includes that contact."]}}, "HfO₂": {"cell": "1.19 nm², 105 atoms before the gas, 1×1 k-points and 540 eV", "doubts": ["Some of these results are doubtful; see the notes after them."], "whole_molecule": {"held_by": "1 bond between its Hf and the face's O, 1 bond between its N and the face's Hf and 1 hydrogen bond between its N and the face's H", "shortest_distances_Å": {"its Hf to the face's O": 2.13, "its N to the face's Hf": 2.33, "its N to the face's H": 1.88}, "its_most_stretched_bond": "Hf–N, by 11%", "bader_charge_of_the_bound_molecule_e": 0.07, "binding_energy_eV": {"r²SCAN+rVV10": -2.19, "rev-vdW-DF2": -1.83, "optB88-vdW": -2.14, "HSE06-D3(BJ)": -2.18, "ωB97M-V": -2.24, "spread": "0.41 eV (19%)"}, "vibrations": "calculated", "desorption": {"log10_rate_constant_per_second": {"r²SCAN+rVV10": [-2.5, 2.2, 5.5], "rev-vdW-DF2": [1.7, 5.7, 8.3], "optB88-vdW": [-1.9, 2.7, 5.9], "HSE06-D3(BJ)": [-2.4, 2.3, 5.5], "ωB97M-V": [-3.2, 1.7, 5.0], "spread": [4.9, 4.0, 3.3]}}}, "fastest_reaction_by_r²SCAN+rVV10_at_250_C": {"equation": "O–H* + Hf(NMe₂)₄ → O–Hf(NMe₂)₃* + HNMe₂", "doubts": ["Some of these results are doubtful; see the notes after them."], "sort": "exchange of its NMe₂ with the face's O–H", "lengths_at_its_top_Å": {"O–H, parting": 1.1, "H–N, forming": 1.5, "Hf–O, forming": 2.56}, "desorption_barrier_of_the_by_product_eV": {"r²SCAN+rVV10": 1.08, "rev-vdW-DF2": 0.94, "optB88-vdW": 1.08, "HSE06-D3(BJ)": 0.92, "ωB97M-V": 1.17, "spread": "0.25 eV (23%)"}, "vibrations": "calculated and estimated", "notes_on_the_results": {"doubts": ["Another proposed path, which might be lower, came to nothing in DFT."]}}, "other_reactions": [{"equation": "Hf(NMe₂)₄ → HfC₈H₂₄N₄(H)*, with what it took from the face in brackets", "no_result": "DFT followed it, but its top, its product or its rate was unsound, so its values are left out. As calculated it wasn't clearly faster than those that are given, though it might be."}, {"equation": "Hf(NMe₂)₄ → Hf(NMe₂)₃* + NMe₂*", "no_result": "DFT followed it, but its top, its product or its rate was unsound, so its values are left out. As calculated it wasn't clearly faster than those that are given, though it might be."}], "notes_on_the_results": {"doubts": ["The face has rearranged under the bound molecule, in that 1 of its Hf–O bonds parted. The binding includes that, and no barrier to it was searched for."]}}}, "inhibitor_on_the_clean_surfaces": {"Ru(0001)": {"cell": "1.01 nm², 64 atoms before the gas, 3×3 k-points and 540 eV", "whole_molecule": {"held_by": "1 bond between its O and the face's Ru", "shortest_distances_Å": {"its O to the face's Ru": 2.14}, "bader_charge_of_the_bound_molecule_e": -0.06, "binding_energy_eV": {"r²SCAN+rVV10": -1.78, "rev-vdW-DF2": -1.46, "optB88-vdW": -1.57, "spread": "0.32 eV (18%)"}, "vibrations": "calculated", "desorption": {"log10_prefactor_per_second_at_250_C": 18.9, "log10_rate_constant_per_second": {"r²SCAN+rVV10": [-2.1, 2.0, 4.7], "rev-vdW-DF2": [1.8, 5.1, 7.3], "optB88-vdW": [0.4, 4.0, 6.4], "spread": [3.9, 3.1, 2.6]}}}, "fastest_reaction_by_r²SCAN+rVV10_at_250_C": {"equation": "BuPO₃H₂ → O₂P(OH)Bu* + H*, by O–H scission", "sort": "scission of its O–H bond", "lengths_at_its_top_Å": {"O–H, parting": 1.25}, "bader_charge_of_the_gas's_atoms_at_its_end_e": -0.94, "vibrations": "calculated", "log10_prefactor_per_second_at_250_C": 12.6}, "other_reactions": [{"equation": "BuPO₃H₂ → C₄H₁₀O₃P* + H*, by C–H scission", "doubts": ["Some of these results are doubtful; see the notes after them."], "notes_on_the_results": {"doubts": ["On its path the molecule comes near its periodic image, so the values include that contact.", "Its reaction energy is that of a lower form of the product, to which no way was calculated."]}}]}, "HfO₂": {"cell": "1.19 nm², 105 atoms before the gas, 1×1 k-points and 540 eV", "whole_molecule": {"held_by": "1 bond between its O and the face's Hf and 2 hydrogen bonds between its H and the face's O", "shortest_distances_Å": {"its O to the face's Hf": 2.17, "its H to the face's O": 1.44}, "its_most_stretched_bond": "O–H, by 10%", "bader_charge_of_the_bound_molecule_e": -0.06, "binding_energy_eV": {"r²SCAN+rVV10": -2.2, "rev-vdW-DF2": -1.91, "optB88-vdW": -2.15, "HSE06-D3(BJ)": -2.32, "ωB97M-V": -2.15, "spread": "0.41 eV (19%)"}, "vibrations": "calculated", "desorption": {"log10_prefactor_per_second_at_250_C": 20.8, "log10_rate_constant_per_second": {"r²SCAN+rVV10": [-5.4, -0.3, 3.0], "rev-vdW-DF2": [-1.9, 2.5, 5.4], "optB88-vdW": [-4.8, 0.1, 3.4], "HSE06-D3(BJ)": [-6.8, -1.5, 2.1], "ωB97M-V": [-4.7, 0.2, 3.5], "spread": [4.9, 4.0, 3.3]}}}, "fastest_reaction_by_r²SCAN+rVV10_at_250_C": {"equation": "OH* + BuPO₃H₂ → O₂P(OH)Bu* + H₂O", "doubts": ["Some of these results are doubtful; see the notes after them."], "sort": "condensation of its O–H with the face's O–H group", "lengths_at_its_top_Å": {"O–H, parting": 1.61, "H–O, forming": 0.99, "Hf–O, forming": 2.83}, "vibrations": "calculated and estimated", "log10_prefactor_per_second_at_250_C": 12.7, "notes_on_the_results": {"doubts": ["Another proposed path, which might be lower, came to nothing in DFT.", "One of its bonds parts where no saddle was located, so its saddle is that of another stage."]}}, "other_reactions": [{"equation": "BuPO₃H₂ → PC₄H₁₀O₃* + H*", "notes_on_the_results": {"doubts": ["No barrier was found."]}}, {"equation": "BuPO₃H₂ → O₂P(OH)Bu* + H*, by O–H scission", "doubts": ["Some of these results are doubtful; see the notes after them."], "notes_on_the_results": {"doubts": ["At 250 °C its product mostly falls back.", "Another proposed path, which might be lower, came to nothing in DFT."]}}]}}, "inhibitor_layers": {"Ru(0001)": {"form": "a layer of PC₄H₁₀O₃ from BuPO₃H₂, held by O–Ru bonds (BuPO₃H₂ → PC₄H₁₀O₃* + ½ H₂)", "molecules_in_the_cell": 9, "molecules_per_nm2": 5.7, "height_Å": 8.9, "bonds_to_the_face": {"O–Ru": {"for_each_molecule": 2.3, "mean_Å": 2.16}}, "share_of_the_face_hidden_from_above": 1.0, "widest_opening_from_above_Å": 0.0, "widest_opening_with_one_missing_Å": 2.2, "energy_of_adding_the_first_eV": {"r²SCAN+rVV10": -2.27, "rev-vdW-DF2": -1.89, "optB88-vdW": -2.03, "spread": "0.38 eV (17%)"}, "loss_by_heat": {"equation": "2 PC₄H₁₀O₃* → P₂C₈H₁₈O₅* + H₂O*", "doubts": ["An acid's layer on a metal may also decompose by C–H scission, which wasn't searched, and so may go far sooner than this.", "Some of these results are doubtful; see the notes after them."], "vibrations": "calculated and estimated", "notes_on_the_results": {"doubts": ["By r²SCAN+rVV10 at 250 °C its product mostly falls back, so its rate of crossing is an upper limit on its decomposing by this path.", "Bonds other than its own changed too, and the energies include that.", "In 2 PC₄H₁₀O₃* → P₂C₈H₁₈O₅* + H₂O* nothing was followed to the gas. Its products lie where the path ended, which may be far above their lowest places. So the molecule may decompose nearly as fast as it crosses that top."]}}, "loss_by_H₂O": {"equation": "C₄H₁₀O₃P* + H₂O → BuPO₃H₂ + OH* (one of its paths)", "doubts": ["Some of these results are doubtful; see the notes after them."], "note": "In r²SCAN+rVV10 its top is crossed far faster than this, and the rate is set by the escape of what leaves.", "vibrations": "calculated", "notes_on_the_results": {"doubts": ["This is of H₂O's binding. The face has rearranged under the bound molecule, in that 1 of its Ru–O bonds parted. The binding includes that, and no barrier to it was searched for."]}}}, "HfO₂": {"form": "a layer of PC₄H₁₀O₃ from BuPO₃H₂, held by O–Hf bonds, in place of some of the face's OH (BuPO₃H₂ + OH* → PC₄H₁₀O₃* + H₂O)", "doubts": ["Some of these results are doubtful; see the notes after them."], "molecules_in_the_cell": 4, "molecules_per_nm2": 3.3, "height_Å": 5.4, "bonds_to_the_face": {"O–Hf": {"for_each_molecule": 2.0, "mean_Å": 2.19}}, "hydrogen_bonds": {"the face's O–H to its O": {"for_each_molecule": 0.5, "mean_Å": 2.08}, "its O–H to the face's O": {"for_each_molecule": 0.5, "mean_Å": 1.73}}, "share_of_the_face_hidden_from_above": 0.93, "widest_opening_from_above_Å": 1.6, "widest_opening_with_one_missing_Å": 3.3, "face's_protons_left_in_the_cell": {"O–H": 4}, "energy_of_adding_the_first_eV": {"r²SCAN+rVV10": -2.15, "rev-vdW-DF2": -1.81, "optB88-vdW": -2.03, "HSE06-D3(BJ)": -2.25, "ωB97M-V": -2.28, "spread": "0.47 eV (22%)"}, "loss_by_heat": {"equation": "C₄H₁₀O₃P* + H* → BuPO₃H₂", "doubts": ["Some of these results are doubtful; see the notes after them."], "note": "In r²SCAN+rVV10 its top is crossed far faster than this, and the rate is set by the escape of what leaves.", "reaction_energy_with_the_by_product_in_the_gas_eV": {"r²SCAN+rVV10": 4.0, "rev-vdW-DF2": 3.52, "optB88-vdW": 3.91, "HSE06-D3(BJ)": 4.0, "ωB97M-V": 4.18, "spread": "0.66 eV (16%)"}, "vibrations": "calculated and estimated", "notes_on_the_results": {"doubts": ["Its top has no imaginary vibration among the atoms that were moved, so it's very flat, or needs more of the face to move.", "The layer is crowded, in that its weakest molecule gains up to 0.8 eV less than a lone one in r²SCAN+rVV10. Any one molecule's loss can relieve that, so a fast loss may only thin the layer."]}}, "loss_by_H₂O": {"equation": "C₄H₁₀O₃P* + H₂O → BuPO₃H₂ + OH*", "doubts": ["Some of these results are doubtful; see the notes after them."], "note": "In r²SCAN+rVV10 its top is crossed far faster than this, and the rate is set by the escape of what leaves.", "vibrations": "calculated", "notes_on_the_results": {"doubts": ["Its saddle is very loose, or another motion's.", "This is of H₂O's binding. The face has rearranged under the bound molecule, in that 1 of its Hf–O bonds parted. The binding includes that, and no barrier to it was searched for.", "The layer is crowded, in that its weakest molecule gains up to 0.8 eV less than a lone one in r²SCAN+rVV10. Any one molecule's loss can relieve that, so a fast loss may only thin the layer."]}}, "notes_on_the_results": {"doubts": ["A proton moved as the first molecule relaxed, so that its energy is that of PC₄H₉O₃, and not quite its equation's.", "Its first molecule's energy is -2.15 eV in r²SCAN+rVV10, where the separate calculation of its reactions on the clean face gave -1.65, at another site or in another pose or cell."]}}}, "precursor_on_a_full_layer": {"Ru(0001)": {"cell": "1.57 nm², with 262 atoms in the slab and its layer, 2×2 k-points and a cutoff of 540 eV", "whole_molecule": {"held_by": "no bond or hydrogen bond, going by distances", "shortest_distances_Å": {"its Hf to an inhibitor's H": 3.27}, "height_of_its_Hf_above_the_undisturbed_layer's_highest_heavy_atom_Å": 3.1, "bader_charge_of_the_bound_molecule_e": 0.02, "binding_energy_eV": {"r²SCAN+rVV10": -0.67, "rev-vdW-DF2": -0.56, "optB88-vdW": -0.85, "spread": "0.29 eV (43%)"}, "vibrations": "estimated", "desorption": {"log10_prefactor_per_second_at_250_C": 19.1, "log10_rate_constant_per_second": {"r²SCAN+rVV10": [11.1, 12.7, "at once"], "rev-vdW-DF2": [12.5, "at once", "at once"], "optB88-vdW": [9.0, 10.9, 12.2], "spread": [3.5, null, null]}}}, "notes_on_the_results": {"doubts": ["The search met a form of the layer that lies 0.36 eV below the one that it was given, and its energies count from that."]}}, "HfO₂": {"cell": "1.19 nm², with 169 atoms in the slab and its layer, 1×1 k-points and a cutoff of 540 eV", "not_searched": ["The clean face's reaction Hf(NMe₂)₄ → Hf(NMe₂)₃* + NMe₂* wasn't searched here."], "whole_molecule": {"held_by": "no bond or hydrogen bond, going by distances", "shortest_distances_Å": {"its Hf to an inhibitor's H": 3.25}, "height_of_its_Hf_above_the_undisturbed_layer's_highest_heavy_atom_Å": 2.3, "bader_charge_of_the_bound_molecule_e": 0.03, "binding_energy_eV": {"r²SCAN+rVV10": -0.78, "rev-vdW-DF2": -0.69, "optB88-vdW": -1.05, "HSE06-D3(BJ)": -0.8, "ωB97M-V": -0.87, "spread": "0.36 eV (46%)"}, "vibrations": "estimated", "desorption": {"log10_prefactor_per_second_at_250_C": 19.1, "log10_rate_constant_per_second": {"r²SCAN+rVV10": [11.1, 12.6, "at once"], "rev-vdW-DF2": [12.2, "at once", "at once"], "optB88-vdW": [7.9, 10.1, 11.5], "HSE06-D3(BJ)": [10.9, 12.5, "at once"], "ωB97M-V": [10.0, 11.8, 12.9], "spread": [4.3, null, null]}}}, "other_reactions": [{"equation": "Hf(NMe₂)₄ → HfC₈H₂₄N₄(H)*, with what it took from the face in brackets", "doubts": ["Some of these results are doubtful; see the notes after them."], "r²SCAN+rVV10": {"reaction_energy_eV": 0.15}, "notes_on_the_results": {"doubts": ["At 250 °C its product mostly falls back.", "Its saddle wasn't followed down to the reactants and the products.", "Its product has a HfC₈H₂₅N₄ with no bond to the face or the layer. Whether that would stay wasn't calculated."]}}]}}, "precursor_on_a_layer_with_one_molecule_missing": {"Ru(0001)": {"cell": "1.57 nm², with 244 atoms in the slab and its layer, 2×2 k-points and a cutoff of 540 eV", "whole_molecule": {"held_by": "no bond or hydrogen bond, going by distances", "shortest_distances_Å": {"its N to an inhibitor's H": 2.58}, "height_of_its_Hf_above_the_undisturbed_layer's_highest_heavy_atom_Å": 2.6, "bader_charge_of_the_bound_molecule_e": 0.02, "binding_energy_eV": {"rev-vdW-DF2": -0.55, "optB88-vdW": -0.85}, "vibrations": "estimated", "desorption": {"log10_rate_constant_per_second": {"r²SCAN+rVV10": [12.9, "at once", "at once"], "rev-vdW-DF2": ["at once", "at once", "at once"], "optB88-vdW": [10.2, 12.0, 13.1]}}}, "notes_on_the_results": {"doubts": ["The search met a form of the layer that lies 0.59 eV below the one that it was given, and its energies count from that."]}}, "HfO₂": {"cell": "1.19 nm², with 153 atoms in the slab and its layer, 1×1 k-points and a cutoff of 540 eV", "not_searched": ["The clean face's reaction Hf(NMe₂)₄ → Hf(NMe₂)₃* + NMe₂* wasn't searched here."], "whole_molecule": {"held_by": "hydrogen bonding of its N to an inhibitor's H", "shortest_distances_Å": {"its N to an inhibitor's H": 1.78}, "height_of_its_Hf_above_the_undisturbed_layer's_highest_heavy_atom_Å": -0.7, "bader_charge_of_the_bound_molecule_e": 0.08, "binding_energy_eV": {"r²SCAN+rVV10": -1.02, "rev-vdW-DF2": -0.86, "optB88-vdW": -1.27, "HSE06-D3(BJ)": -1.09, "ωB97M-V": -1.07, "spread": "0.41 eV (40%)"}, "vibrations": "estimated", "desorption": {"log10_prefactor_per_second_at_250_C": 19.1, "log10_rate_constant_per_second": {"r²SCAN+rVV10": [6.9, 9.3, 10.8], "rev-vdW-DF2": [8.8, 10.8, 12.1], "optB88-vdW": [3.9, 6.9, 8.8], "HSE06-D3(BJ)": [6.1, 8.6, 10.3], "ωB97M-V": [6.3, 8.8, 10.4], "spread": [4.9, 3.9, 3.3]}}}, "fastest_reaction_by_r²SCAN+rVV10_at_250_C": {"equation": "O–H* + Hf(NMe₂)₄ → O–Hf(NMe₂)₃* + HNMe₂, where the product has changes beyond this equation (1 more N–H bond formed with the surface's H)", "doubts": ["Some of these results are doubtful; see the notes after them."], "sort": "exchange of its NMe₂ with the face's O–H", "lengths_at_its_top_Å": {"O–H, parting": 1.19, "H–N, forming": 1.33, "Hf–O, forming": 3.29}, "vibrations": "calculated and estimated", "log10_prefactor_per_second_at_250_C": 8.6, "notes_on_the_results": {"doubts": ["Other bonds changed too, or an inhibitor was pushed up, and the energies include that."]}}, "other_reactions": [{"equation": "Hf(NMe₂)₄ → its products* (H–N formed)", "doubts": ["Some of these results are doubtful; see the notes after them."], "r²SCAN+rVV10": {"reaction_energy_eV": -1.77}, "notes_on_the_results": {"doubts": ["No barrier was found.", "At 250 °C its product mostly falls back.", "That nothing hinders its way from the gas is the learned potential's finding alone.", "Other bonds changed too, or an inhibitor was pushed up, and the energies include that."]}}]}}, "comparison": {"about": "These are calculated steps on ideal slabs, and no forecast of whether or where a film grows, even where the methods agree. A rule that we built on such steps called 22 of 50 published cases of selective deposition rightly (44%), where always saying “no selectivity” gets 25. What follows comes from the same states as the rates above. The precursor's uptake is how often an empty site gains it for at least a second. Where the bound molecule stays that long, every collision is assumed to count, less any that a calculated saddle before that state turns back. Otherwise it's the collisions times the chance of its likeliest reaction that leaves its central atom there. It has a range where a product can fall back or carry that atom off, or where the whole molecule, if it ignored its neighbours, would fill most sites but leaves within a second, as the further step that uses that state up takes a second or no time. Where r²SCAN+rVV10 has a by-product leave within that second, its calculated exit is the further step, and gives no range. By our own criterion the inhibitor stays where a lone molecule takes the layer's form within 100 s at 100 Pa, and then can't return to the gas within a second. A form that loses an H to a metal, or an acidic one to a bare metallic nitride's N or a metal's adsorbed O (whose hop to the metal is assumed), stays instead unless it's over 0.2 eV uphill in free energy, with that H adsorbed or gone as H₂ at 0.1 Pa, and always where we lack the H's energy. The layer is then taken to be complete, unless heat removes one of its molecules, or takes one over the top of a scission on a metal (other than a β hydrogen's), within a second, which may only thin it, and the precursor then has no rate. Nor has it where a form that wouldn't last crosses such a top, or loses one of two fragments other than H, sooner than it returns to the gas. Otherwise, where no form stays the surface is taken to be clean, though a few molecules may still break there, and where only another form does, whose layer wasn't calculated, the precursor has no rate. A layer is full by our own cut-off on what a further molecule gains, and a missing molecule's site is as it was before the inhibitor came. Further bonds, cross-links and reactions of a molecule's leftover ligands are left out, and only a few sorts of loss were searched. A form that has given off a by-product is assumed not to return, though on a hydroxylated oxide it might, by taking a neighbouring OH's proton.", "the_inhibitor's_fate": {"Ru(0001)": {"note": "These leave out a possible way of decomposing, which wasn't searched.", "rev-vdW-DF2": ["stays", "stays", "thins or decomposes"], "optB88-vdW": ["stays", "stays", "thins or decomposes"]}, "HfO₂": {"r²SCAN+rVV10": ["stays", "stays", "stays"], "rev-vdW-DF2": ["stays", "stays", "stays"], "optB88-vdW": ["stays", "stays", "stays"], "HSE06-D3(BJ)": ["stays", "stays", "stays"], "ωB97M-V": ["stays", "stays", "stays"]}}, "log10_of_the_precursor's_uptake_on_Ru(0001)_over_that_on_HfO₂": {"without the inhibitor": {"r²SCAN+rVV10": [0.0, 0.0, 0.0], "rev-vdW-DF2": [0.0, 0.0], "optB88-vdW": [0.0, 0.0, 0.0]}}, "at_250_C": {"the inhibitor": "By r²SCAN+rVV10, on Ru(0001) the inhibitor stays, and on HfO₂ it stays. On Ru(0001) the layer may decompose far sooner than calculated, by a scission that wasn't searched. On HfO₂ one more molecule would still lower the free energy, by up to 0.8 eV, so a real layer may be denser, and may block better. The film's own surface is like HfO₂, so in this model further doses of the inhibitor would fare on the film as they do there.", "without the inhibitor": "By r²SCAN+rVV10, on Ru(0001) the precursor binds by 4.0 eV and stays, and is assumed to be taken up at every collision, which is an upper limit, as any barrier on its way in is left out. On HfO₂ the precursor is taken up by reacting (O–H* + Hf(NMe₂)₄ → O–Hf(NMe₂)₃* + HNMe₂), at about 10^4 s⁻¹. Its calculated uptake is within tenfold on the two by all 3 methods. It's over 1 s⁻¹ on both by all 3 methods."}}}